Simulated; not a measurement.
{"material": "TiAl(101) on Hf-ended HfB₂(0001) (aluminium diboride structure)", "family": "metal films on borides", "design": {"metal": "TiAl(101)", "substrate": "HfB2(0001):Hf"}, "interface": "TiAl(101) on Hf-ended HfB₂(0001) (aluminium diboride structure)", "metal_structure": "L1₀", "model": "A clean film on a clean face, at 0 K. It is strained to a common cell with at least six of its atoms to a layer, and never to a smaller one or a multiple of that, even where the two lattices match, so it usually meets the face at many different sites. The work of adhesion is the work to part them, or twice the metal's surface energy if that is less. The contact angle follows from it by the Young–Dupré equation.", "method": "r²SCAN+rVV10 with PAW at 450 eV, in the DFT code. The learned potential PET-MAD searched for the face's reconstruction and the film's placing, and DFT relaxed the lowest that it found, with the ceramic's lower half held and the film's outer layers rigid. There is no dipole correction. Each material's crystal and surface energy, and an insulator's band edges, were calculated once beforehand, and aren't among this design's timed runs.", "check_against_measurements": {"summary": "The work of adhesion was compared with published wetting, mostly read at second hand (Samsonov 1973, Passerone 2006 and 2007, and others). Nearly all is of liquid drops, whose works were divided by 0.78, the median ratio of the liquids' measured tensions to the calculated surface energies. On 18 pairs, changes were 1.21 J/m² off, against 1.36 for predicting none. All 18 were calculated to wet fully, though 13 were measured at over 90°, perhaps on oxidised faces. Each value is then twice the metal's surface energy, whatever the substrate. With one disputed pair, Cu on TiB₂, the method is no better than predicting no change. The height is unchecked. Those pairs are all on TiB₂, ZrB₂ and HfB₂, so the other borides are unchecked, as are films of Sb, Bi and compounds.", "properties": {"work of adhesion": {"bar": "missed, with an error in a change of 1.21 J/m² where at most 0.45 was allowed, and 55% of signs right where 80% were needed", "least_change_taken_as_resolved": "1.3 J/m²"}}}, "warnings": ["The film is perfectly ordered, and none of its elements is let gather at a face. Its contact angle is only formal."], "work_of_adhesion_J_per_m2": 4.03, "work_to_part_J_per_m2": 4.03, "work_to_part_before_sides_relax_J_per_m2": 4.09, "work_to_part_by_PET_MAD_J_per_m2": 3.91, "given_back_as_sides_relax_J_per_m2": {"film": 0.05, "ceramic": 0.02}, "contact_angle_degrees": 14, "metal_surface_energy_J_per_m2": 2.05, "ceramic_surface_energy_mean_of_both_faces_J_per_m2": 4.41, "first_layer_above_highest_ceramic_atom_angstrom": 2.54, "first_layer_to_nearest_ceramic_atom": {"Al–Hf": {"least_angstrom": 2.86, "mean_angstrom": 2.89, "film_atoms": 6, "film_atoms_near_the_least": 6, "near_means_within_angstrom": 0.35}, "Al–B": {"least_angstrom": 4.18, "mean_angstrom": 4.22, "film_atoms": 6, "film_atoms_near_the_least": 6, "near_means_within_angstrom": 0.35}, "Ti–Hf": {"least_angstrom": 2.74, "mean_angstrom": 2.83, "film_atoms": 6, "film_atoms_near_the_least": 6, "near_means_within_angstrom": 0.35}, "Ti–B": {"least_angstrom": 4.41, "mean_angstrom": 4.51, "film_atoms": 6, "film_atoms_near_the_least": 6, "near_means_within_angstrom": 0.35}}, "in_the_top_angstrom_of_a_cell_of_the_bare_face": "1 Hf", "area_angstrom2": 85.0, "film_principal_strains": [0.0583, -0.0333], "angle_as_laid_between_film_shortest_in_plane_bond_and_face_shortest_repeat_degrees": 30.0, "k_mesh": [5, 2, 1], "crystals": ["TiAl is indexed in P4/mmm, with a = 2.806 Å, c = 4.057 Å, as DFT relaxed it. It started from the Materials Project's entry mp-1953, which PET-MAD relaxed first."], "structure_relaxed_by_PET_MAD": {"cell_angstrom": [[4.699, 2.713, 0.0], [-7.831, 13.563, 0.0], [0.0, 0.0, 29.041]], "elements": ["Hf", "Hf", "Hf", "Hf", "Hf", "Hf", "Hf", "Hf", "Hf", "Hf", "B", "B", "B", "B", "B", "B", "B", "B", "B", "B", "B", "B", "B", "B", "B", "B", "B", "B", "B", "B", "Hf", "Hf", "Hf", "Hf", "Hf", "Hf", "Hf", "Hf", "Hf", "Hf", "B", "B", "B", "B", "B", "B", "B", "B", "B", "B", "B", "B", "B", "B", "B", "B", "B", "B", "B", "B", "Hf", "Hf", "Hf", "Hf", "Hf", "Hf", "Hf", "Hf", "Hf", "Hf", "B", "B", "B", "B", "B", "B", "B", "B", "B", "B", "B", "B", "B", "B", "B", "B", "B", "B", "B", "B", "Ti", "Ti", "Ti", "Ti", "Ti", "Ti", "Al", "Al", "Al", "Al", "Al", "Al", "Ti", "Ti", "Ti", "Ti", "Ti", "Ti", "Al", "Al", "Al", "Al", "Al", "Al", "Ti", "Ti", "Ti", "Ti", "Ti", "Ti", "Al", "Al", "Al", "Al", "Al", "Al", "Ti", "Ti", "Ti", "Ti", "Ti", "Ti", "Al", "Al", "Al", "Al", "Al", "Al"], "positions_angstrom": [[-6.263, 10.86, 14.066], [-4.668, 13.521, 14.104], [-4.672, 8.1, 14.018], [-3.122, 10.841, 14.096], [-3.112, 5.401, 14.054], [-1.576, 8.166, 14.066], [-1.569, 2.728, 14.116], [-0.023, 5.473, 13.993], [-7.856, 13.616, 14.082], [1.568, 2.721, 14.061], [-1.562, 11.755, 12.368], [-4.695, 11.751, 12.375], [0.004, 9.037, 12.345], [-3.126, 9.047, 12.348], [1.574, 6.336, 12.343], [-1.572, 6.34, 12.34], [3.128, 3.627, 12.372], [-0.002, 3.623, 12.362], [-3.13, 14.475, 12.379], [-6.257, 14.471, 12.378], [-4.696, 9.945, 12.368], [-3.126, 12.656, 12.376], [-3.125, 7.23, 12.345], [-1.569, 9.946, 12.348], [-1.571, 4.52, 12.343], [-0.002, 7.246, 12.34], [-0.001, 1.819, 12.372], [1.567, 4.528, 12.363], [-6.267, 12.664, 12.379], [-4.7, 15.37, 12.379], [-6.265, 10.854, 10.63], [-4.698, 13.566, 10.636], [-4.699, 8.143, 10.625], [-3.134, 10.856, 10.625], [-3.132, 5.428, 10.611], [-1.567, 8.142, 10.611], [-1.565, 2.713, 10.622], [0.002, 5.426, 10.624], [0.001, 0.002, 10.635], [1.568, 2.714, 10.628], [-1.566, 11.755, 8.891], [-4.698, 11.755, 8.891], [0.0, 9.042, 8.891], [-3.132, 9.042, 8.891], [1.566, 6.33, 8.891], [-1.566, 6.33, 8.891], [3.132, 3.617, 8.891], [0.0, 3.617, 8.891], [-3.132, 14.468, 8.891], [1.566, 0.904, 8.891], [-4.698, 9.947, 8.891], [-3.132, 12.659, 8.891], [-3.132, 7.234, 8.891], [-1.566, 9.947, 8.891], [-1.566, 4.521, 8.891], [0.0, 7.234, 8.891], [0.0, 1.808, 8.891], [1.566, 4.521, 8.891], [-6.265, 12.659, 8.891], [3.132, 1.808, 8.891], [-6.265, 10.851, 7.114], [-4.698, 13.563, 7.114], [-4.698, 8.138, 7.114], [-3.132, 10.851, 7.114], [-3.132, 5.425, 7.114], [-1.566, 8.138, 7.114], [-1.566, 2.713, 7.114], [-0.0, 5.425, 7.114], [0.0, 0.0, 7.114], [1.566, 2.713, 7.114], [-1.566, 11.755, 5.5], [-4.698, 11.755, 5.5], [0.001, 9.043, 5.5], [-3.132, 9.043, 5.5], [1.567, 6.33, 5.5], [-1.566, 6.33, 5.5], [3.133, 3.617, 5.5], [0.001, 3.617, 5.5], [-3.132, 14.468, 5.5], [1.567, 0.905, 5.5], [-4.699, 9.946, 5.5], [-3.133, 12.659, 5.5], [-3.133, 7.233, 5.5], [-1.567, 9.946, 5.5], [-1.567, 4.521, 5.5], [-0.001, 7.233, 5.5], [-0.001, 1.808, 5.5], [1.566, 4.521, 5.5], [-6.265, 12.659, 5.5], [3.132, 1.808, 5.5], [-0.189, 11.211, 16.725], [2.463, 6.615, 16.672], [-2.664, 15.492, 16.702], [2.262, 12.389, 16.666], [4.898, 7.826, 16.711], [-0.451, 17.081, 16.713], [2.382, 9.483, 16.53], [4.939, 4.922, 16.543], [-0.21, 14.052, 16.543], [0.016, 8.118, 16.529], [2.688, 3.622, 16.543], [-2.645, 12.645, 16.543], [1.705, 7.935, 18.899], [4.329, 3.391, 18.912], [-0.911, 12.465, 18.919], [4.063, 9.278, 18.907], [6.658, 4.781, 18.913], [1.448, 13.805, 18.903], [1.574, 10.868, 18.91], [4.181, 6.339, 18.924], [-1.027, 15.395, 18.926], [-0.771, 9.514, 18.91], [1.848, 4.993, 18.924], [-3.392, 14.029, 18.926], [0.906, 9.325, 21.234], [3.516, 4.804, 21.234], [-1.704, 13.846, 21.234], [3.256, 10.682, 21.234], [5.866, 6.16, 21.234], [0.645, 15.203, 21.234], [0.776, 12.264, 21.234], [3.386, 7.743, 21.234], [-1.834, 16.785, 21.234], [-1.574, 10.908, 21.234], [1.037, 6.386, 21.234], [-4.184, 15.429, 21.234], [0.062, 10.788, 23.541], [2.672, 6.267, 23.541], [-2.549, 15.31, 23.541], [2.411, 12.145, 23.541], [5.021, 7.624, 23.541], [-0.2, 16.666, 23.541], [2.541, 9.206, 23.541], [5.152, 4.685, 23.541], [-0.069, 13.727, 23.541], [0.192, 7.85, 23.541], [2.802, 3.328, 23.541], [-2.418, 12.371, 23.541]]}, "structure_relaxed_by_DFT": {"cell_angstrom": [[4.699, 2.713, 0.0], [-7.831, 13.563, 0.0], [0.0, 0.0, 29.041]], "elements": ["Hf", "Hf", "Hf", "Hf", "Hf", "Hf", "Hf", "Hf", "Hf", "Hf", "B", "B", "B", "B", "B", "B", "B", "B", "B", "B", "B", "B", "B", "B", "B", "B", "B", "B", "B", "B", "Hf", "Hf", "Hf", "Hf", "Hf", "Hf", "Hf", "Hf", "Hf", "Hf", "B", "B", "B", "B", "B", "B", "B", "B", "B", "B", "B", "B", "B", "B", "B", "B", "B", "B", "B", "B", "Hf", "Hf", "Hf", "Hf", "Hf", "Hf", "Hf", "Hf", "Hf", "Hf", "B", "B", "B", "B", "B", "B", "B", "B", "B", "B", "B", "B", "B", "B", "B", "B", "B", "B", "B", "B", "Ti", "Ti", "Ti", "Ti", "Ti", "Ti", "Al", "Al", "Al", "Al", "Al", "Al", "Ti", "Ti", "Ti", "Ti", "Ti", "Ti", "Al", "Al", "Al", "Al", "Al", "Al", "Ti", "Ti", "Ti", "Ti", "Ti", "Ti", "Al", "Al", "Al", "Al", "Al", "Al", "Ti", "Ti", "Ti", "Ti", "Ti", "Ti", "Al", "Al", "Al", "Al", "Al", "Al"], "positions_angstrom": [[-6.269, 10.86, 14.057], [-4.678, 13.528, 14.09], [-4.693, 8.128, 14.02], [-3.127, 10.842, 14.062], [-3.115, 5.397, 14.07], [-1.579, 8.162, 14.085], [-1.565, 2.71, 14.089], [-0.008, 5.439, 14.004], [-7.846, 13.59, 14.055], [1.571, 2.707, 14.051], [-1.565, 11.755, 12.371], [-4.7, 11.753, 12.381], [0.002, 9.039, 12.374], [-3.129, 9.042, 12.364], [1.571, 6.329, 12.363], [-1.568, 6.332, 12.372], [3.131, 3.615, 12.38], [0.0, 3.615, 12.372], [-3.133, 14.467, 12.381], [-6.259, 14.464, 12.38], [-4.699, 9.946, 12.371], [-3.13, 12.66, 12.381], [-3.129, 7.231, 12.374], [-1.567, 9.944, 12.364], [-1.568, 4.517, 12.363], [-0.0, 7.238, 12.372], [0.003, 1.81, 12.38], [1.568, 4.52, 12.372], [-6.264, 12.66, 12.38], [-4.698, 15.366, 12.38], [-6.266, 10.852, 10.645], [-4.697, 13.561, 10.646], [-4.697, 8.136, 10.645], [-3.133, 10.852, 10.638], [-3.131, 5.424, 10.639], [-1.566, 8.139, 10.638], [-1.564, 2.71, 10.638], [-0.0, 5.426, 10.646], [-0.0, 0.001, 10.647], [1.568, 2.71, 10.646], [-1.566, 11.755, 8.891], [-4.698, 11.755, 8.891], [0.0, 9.042, 8.891], [-3.132, 9.042, 8.891], [1.566, 6.33, 8.891], [-1.566, 6.33, 8.891], [3.132, 3.617, 8.891], [0.0, 3.617, 8.891], [-3.132, 14.468, 8.891], [1.566, 0.904, 8.891], [-4.698, 9.947, 8.891], [-3.132, 12.659, 8.891], [-3.132, 7.234, 8.891], [-1.566, 9.947, 8.891], [-1.566, 4.521, 8.891], [0.0, 7.234, 8.891], [0.0, 1.808, 8.891], [1.566, 4.521, 8.891], [-6.265, 12.659, 8.891], [3.132, 1.808, 8.891], [-6.265, 10.851, 7.114], [-4.698, 13.563, 7.114], [-4.698, 8.138, 7.114], [-3.132, 10.851, 7.114], [-3.132, 5.425, 7.114], [-1.566, 8.138, 7.114], [-1.566, 2.713, 7.114], [0.0, 5.425, 7.114], [0.0, 0.0, 7.114], [1.566, 2.713, 7.114], [-1.566, 11.755, 5.5], [-4.698, 11.755, 5.5], [0.001, 9.043, 5.5], [-3.132, 9.043, 5.5], [1.567, 6.33, 5.5], [-1.566, 6.33, 5.5], [3.133, 3.617, 5.5], [0.001, 3.617, 5.5], [-3.132, 14.468, 5.5], [1.567, 0.905, 5.5], [-4.699, 9.946, 5.5], [-3.133, 12.659, 5.5], [-3.133, 7.233, 5.5], [-1.567, 9.946, 5.5], [-1.567, 4.521, 5.5], [-0.001, 7.233, 5.5], [-0.001, 1.808, 5.5], [1.566, 4.521, 5.5], [-6.265, 12.659, 5.5], [3.132, 1.808, 5.5], [-0.145, 11.136, 16.747], [2.473, 6.599, 16.697], [-2.659, 15.485, 16.7], [2.271, 12.372, 16.677], [4.881, 7.856, 16.725], [-0.43, 17.052, 16.738], [2.393, 9.47, 16.561], [4.944, 4.92, 16.545], [-0.2, 14.014, 16.541], [0.018, 8.104, 16.561], [2.685, 3.614, 16.541], [-2.619, 12.615, 16.545], [1.695, 7.946, 18.945], [4.321, 3.397, 18.936], [-0.917, 12.469, 18.937], [4.055, 9.283, 18.941], [6.647, 4.794, 18.934], [1.44, 13.812, 18.934], [1.572, 10.874, 18.936], [4.178, 6.347, 18.936], [-1.033, 15.396, 18.937], [-0.779, 9.517, 18.935], [1.839, 4.996, 18.936], [-3.394, 14.033, 18.938], [0.895, 9.333, 21.239], [3.506, 4.812, 21.239], [-1.715, 13.854, 21.239], [3.245, 10.689, 21.239], [5.855, 6.168, 21.239], [0.634, 15.21, 21.239], [0.765, 12.271, 21.239], [3.375, 7.75, 21.239], [-1.845, 16.792, 21.239], [-1.584, 10.915, 21.239], [1.026, 6.394, 21.239], [-4.194, 15.436, 21.239], [0.051, 10.796, 23.547], [2.661, 6.275, 23.547], [-2.56, 15.317, 23.547], [2.4, 12.152, 23.547], [5.01, 7.631, 23.547], [-0.21, 16.673, 23.547], [2.53, 9.213, 23.547], [5.141, 4.692, 23.547], [-0.08, 13.734, 23.547], [0.181, 7.857, 23.547], [2.792, 3.336, 23.547], [-2.429, 12.378, 23.547]]}, "run_times": ["search of a film's placings with PET-MAD (138 atoms): 52 s on 16 vCPUs (AMD EPYC).", "r²SCAN+rVV10 relaxation of a slab, 5 runs (48 to 138 atoms): 30 to 373 s each on 16 vCPUs (AMD EPYC, Intel Xeon)."]}